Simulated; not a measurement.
{"formula": "ScPd5", "space_group": "P-62m", "property": "plasma frequency and Fermi velocity", "method": {"name": "r²SCAN", "program": "The DFT code and BoltzTraP2 26.3.1", "known_error": "In our tests on 28 metals, its plasma frequencies missed the measured ones by 13% in the median and were mostly too high, most of all in the magnets Fe and FeSn, at 1.7 and 2.6 times the measured."}, "notes": ["BoltzTraP2 interpolated the bands from 440 irreducible k-points. The sums over the Fermi surface are at 300 K, without spin–orbit coupling. The plasma frequency is Drude's, unscreened. All electrons are taken to have one mean free path λ, which isn't calculated. Correlations that make electrons heavier are left out."], "structure": {"cell": {"a": 4.871, "c": 4.525}, "sites": [["Sc", "1a", 0, 0, 0], ["Pd", "2c", "1/3", "2/3", 0], ["Pd", "3g", 0.3407, 0, 0.5]], "relaxed_in": "r²SCAN", "starting_structure": "a calculated one from the Open Quantum Materials Database"}, "values": {"plasma_frequency_eV": 4.8, "rms_fermi_velocity_1e5_m_per_s": 6.21, "resistivity_times_mean_free_path_1e-16_ohm_m2": 13.8, "lowest_plasma_frequency_eV": 4.39, "highest_plasma_frequency_eV": 4.99, "resistivity_times_mean_free_path_along_best_axis_1e-16_ohm_m2": 12.5, "resistivity_times_mean_free_path_along_worst_axis_1e-16_ohm_m2": 17.7}, "ground_state": {"method": "r²SCAN", "program": "dft", "energy_above_hull_meV_per_atom": 19, "magnetic_order": "none"}, "notes_on_the_results": {"notes": ["The plasma frequency is 4.99 eV in the ab plane and 4.39 along c, with a root mean square of 4.80. On their own k-mesh, these sums have 0.35 states per eV and atom at the Fermi level.", "The resistivity times λ is 12.5 × 10⁻¹⁶ Ω m² in the ab plane and 17.7 along c, with a harmonic mean of 13.8.", "The remaining notes are on the crystal's structure and ground state.", "The crystal lies 19 meV per atom above another structure of this formula, one from OQMD in space group Cmmm."]}, "run_times": {"this_property": ["r²SCAN single point with band energies, 4 runs (6 atoms, 576 k-points): from 18 s (bands at 84 k-points) to 31 s (bands at 320 k-points) on 4 vCPUs (AMD EPYC), summing to 1.7 min.", "r²SCAN single point with band energies (6 atoms, 576 k-points, bands at 440 k-points): 9 s on 16 vCPUs (AMD EPYC).", "BoltzTraP2, band interpolation and Boltzmann transport, 3 runs (6 atoms, 4 bands): from 7 s (84 irreducible k-points) to 9 s (440 irreducible k-points) on 4 vCPUs (AMD EPYC), summing to 23 s.", "Together these used 11 vCPU-minutes."]}}